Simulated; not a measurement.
{"material": "amorphous SiO₂/largely crystalline HfO₂ with an oxide layer of 50% Lu and 50% Y", "family": "dipole layers between amorphous silica and largely crystalline hafnia", "design": {"dopant": "Lu", "codopant": "Y", "share": 50}, "added_cations_1e14_per_cm2": {"Lu": 3.63, "Y": 3.63}, "method": "Learned potentials made this structure. NEP89 quenched the two films, and PET-MAD relaxed them, and then, with every mass set to 25 u, melted the middle of the stack at 5000 K, held it at 3200 K for 4.5 ps, cooled it to 1400 K in 9 ps and then to 100 K, and relaxed it. r²SCAN at 500 eV (PAW, Γ point, dipole correction) then relaxed it for up to 12 steps, towards 0.12 eV/Å. Atoms tagged 0 stayed where the potentials put them, and those tagged 2 moved as one body. The undoped stacks' and crystalline oxides' values were calculated beforehand in the DFT code, with the same PAW files. A threshold shift is the vacuum step of a blank, which is the same stack with a layer of HfO₂, less this stack's.", "check_against_measurements": "This method missed its check: for six elements, differences between mean shifts were 0.32 V off, where 0.25 was allowed and predicting no change gives 0.44. That supports a large change's direction, and not its size. The other quantities are unchecked. No measured shift was compared for Lu. Measured with Y alone, in other stacks: −0.14 V for 0.1 nm of its oxide, and −0.22 V for 0.7 nm (Zheng et al., IEEE Transactions on Electron Devices, 2022).", "limits": "There is no silicon channel, gate metal or fixed charge, and the layer was put at the interface by hand. The potentials have no explicit long-range electrostatics. PET-MAD's energies favour large dipoles more than r²SCAN's do, so it probably exaggerates differences between layers. The slab's free faces can set its gap. The melt's height is fixed by an assumed volume for each oxide, which the added thickness mostly repeats.", "note": "This is one small glass. Its step scatters from glass to glass by 0.6 to 1.2 V, depending on the layer, so only the mean of many is a prediction. A state's shares are as the DFT code divides it among the atoms, and another division would give other shares.", "zero_of_the_shifts": "The blank only adds HfO₂ to HfO₂, which should shift nothing, yet its vacuum step lies 0.26 ± 0.05 V from that of the stack with no layer, for an unknown cause. So the zero of these shifts is unsure by about that much, and those from the blank were mostly more negative than the measured ones.", "threshold_shift_of_all_cells_V": {"mean": -0.373, "standard_error": 0.077, "cells": 128, "mean_from_the_stack_with_no_layer": -0.108}, "r2SCAN": {"vacuum_step_hafnia_less_silica_eV": -2.093, "slab_gap_eV": 3.643, "highest_filled_state_shares": {"O": 0.89, "Si": 0.04, "Hf": 0.0, "Lu": 0.07, "Y": 0.0}, "lowest_empty_state_shares": {"O": 0.41, "Si": 0.0, "Hf": 0.58, "Lu": 0.0, "Y": 0.01}, "threshold_shift_V": 0.534, "largest_force_left_eV_per_angstrom": 0.117, "dopants": {"Lu": {"effective_coordination_number": 4.58, "oxygen_bond_angstrom": 2.167, "share_of_its_oxygens_on_Si": 0.71, "share_of_its_oxygens_on_Hf": 0.29}, "Y": {"effective_coordination_number": 6.15, "oxygen_bond_angstrom": 2.295, "share_of_its_oxygens_on_Si": 0.14, "share_of_its_oxygens_on_Hf": 0.86}}, "Si_O_Si_bridges": 41, "oxygens_on_one_Si": 14, "O_O_bonds": 0}, "structure_from_the_learned_potentials": {"cell_angstrom": [10.5, 10.5, 29.0], "elements": "O O Si O O O O Si Si O O Si O O O Si O O Si Si Si O O Si O O O Si O O Si Si O O O O O Si Si O O O Si Si O O Si O O Si O O O O O O O O O Si O Si Si O O O O Si Si O O Si O Hf O Hf O Hf Hf O O Hf Hf O O O O Hf O O O O O O O Hf O Hf O Hf O Hf O O Hf O O Hf O O O Hf O Hf O O O O O Hf O O O Hf O O O O Hf Hf O Hf Hf Hf O O O Hf O O O O O Hf O O O O Lu O Y O O Y Y O O Y Lu O O O Lu Lu", "tags": "01110100010100111001001000001100110001001010111011101010000110101111011111221112112122221122211211111212211122222222111112111212122112122221122211111111111111111111", "positions_angstrom": [[2.293, 9.936, 7.143], [7.196, 0.353, 10.446], [5.29, 6.254, 12.397], [2.692, 5.525, 10.632], [10.026, 10.475, 7.349], [8.343, 2.166, 18.035], [7.614, 9.796, 6.04], [3.198, 8.731, 6.549], [0.568, 2.601, 8.616], [3.482, 1.572, 12.659], [9.346, 1.275, 5.252], [4.37, 1.832, 11.368], [1.461, 1.271, 8.624], [9.196, 4.045, 5.383], [3.735, 6.747, 12.65], [6.781, 6.011, 9.728], [6.288, 7.423, 12.781], [6.15, 9.936, 8.195], [1.002, 10.329, 8.043], [0.315, 4.644, 12.511], [3.392, 6.002, 7.425], [3.493, 7.612, 7.702], [7.685, 5.922, 14.942], [0.441, 7.893, 5.749], [5.853, 1.203, 6.234], [0.282, 7.858, 7.39], [1.754, 5.787, 7.492], [6.083, 5.442, 6.691], [7.676, 4.588, 9.766], [4.618, 0.589, 10.302], [0.398, 6.431, 8.201], [9.341, 2.633, 6.172], [8.273, 2.658, 11.623], [3.859, 3.119, 10.518], [2.081, 8.043, 5.477], [0.166, 2.857, 7.074], [4.703, 9.292, 6.067], [3.019, 4.24, 9.716], [6.062, 10.117, 6.579], [10.09, 9.16, 5.168], [5.963, 3.896, 15.978], [6.029, 2.026, 8.694], [2.379, 6.595, 11.797], [9.2, 10.286, 5.943], [0.852, 9.449, 9.386], [1.573, 3.708, 9.225], [0.54, 8.311, 10.48], [9.614, 5.577, 7.605], [9.849, 8.641, 11.453], [7.312, 1.35, 11.766], [9.708, 2.757, 9.502], [6.267, 6.156, 8.134], [5.328, 5.03, 13.549], [4.55, 5.86, 6.224], [5.575, 5.706, 10.861], [10.116, 6.56, 5.237], [7.469, 5.895, 5.918], [5.995, 3.833, 6.695], [8.076, 2.392, 7.152], [5.957, 0.546, 9.37], [9.926, 4.348, 13.897], [9.087, 5.544, 6.028], [8.83, 3.712, 10.474], [3.85, 4.76, 8.395], [1.133, 6.037, 12.724], [1.956, 8.044, 11.258], [7.532, 7.323, 10.211], [9.939, 3.104, 14.973], [6.465, 2.39, 7.177], [1.352, 3.461, 12.394], [0.326, 6.829, 9.729], [8.467, 7.267, 15.305], [6.335, 4.682, 20.114], [8.224, 0.775, 19.676], [4.667, 0.524, 21.823], [8.159, 1.786, 23.402], [10.13, 10.266, 15.977], [1.14, 6.104, 19.712], [2.911, 3.309, 18.573], [6.405, 2.937, 23.831], [6.256, 10.499, 15.932], [4.48, 0.609, 16.442], [9.905, 4.372, 22.3], [1.227, 9.948, 18.119], [4.667, 5.774, 21.817], [9.912, 0.496, 23.776], [1.156, 0.529, 21.818], [4.661, 7.034, 23.399], [2.922, 9.784, 16.301], [9.98, 4.647, 20.164], [9.915, 8.187, 23.829], [8.163, 8.502, 22.016], [4.664, 8.501, 22.01], [6.366, 9.893, 20.158], [4.51, 7.349, 17.648], [4.66, 1.786, 23.402], [1.236, 2.064, 17.906], [2.944, 8.645, 18.292], [8.499, 2.387, 14.888], [4.701, 6.039, 19.601], [0.708, 2.107, 14.836], [1.157, 1.787, 23.401], [8.388, 8.491, 14.246], [1.156, 3.253, 22.009], [1.158, 7.037, 23.396], [2.908, 1.912, 19.968], [9.977, 9.934, 20.184], [9.852, 3.394, 18.447], [6.416, 0.496, 23.774], [4.659, 3.248, 22.007], [2.909, 5.744, 23.761], [9.912, 9.624, 22.302], [8.155, 5.78, 21.818], [2.908, 4.367, 22.297], [8.157, 3.252, 22.011], [1.151, 5.777, 21.816], [5.885, 2.103, 12.01], [2.902, 4.622, 20.15], [6.503, 7.106, 19.476], [1.35, 0.678, 16.329], [2.924, 7.168, 19.783], [2.909, 8.184, 23.827], [4.42, 4.716, 18.061], [4.769, 0.782, 19.799], [1.442, 7.217, 17.665], [6.41, 5.744, 23.775], [6.43, 1.886, 19.787], [6.409, 8.186, 23.832], [0.947, 5.683, 16.357], [6.415, 9.619, 22.305], [8.167, 0.529, 21.82], [1.112, 0.676, 19.77], [8.152, 5.971, 19.754], [6.408, 4.371, 22.301], [10.012, 1.963, 19.902], [9.907, 2.938, 23.829], [2.909, 0.495, 23.769], [8.161, 7.034, 23.403], [2.908, 2.936, 23.827], [2.593, 5.023, 15.472], [8.232, 9.979, 18.2], [1.162, 8.504, 22.005], [9.906, 5.745, 23.771], [2.912, 9.62, 22.302], [2.888, 9.824, 20.103], [8.298, 4.78, 18.2], [9.728, 4.757, 11.329], [10.2, 3.964, 16.365], [7.842, 8.578, 11.915], [3.08, 1.785, 15.663], [6.486, 3.403, 18.138], [1.235, 4.696, 18.198], [4.516, 2.035, 17.958], [6.443, 8.78, 18.061], [9.9, 8.673, 17.7], [9.848, 7.097, 19.384], [7.748, 0.299, 12.898], [4.691, 5.618, 15.89], [7.123, 4.097, 14.256], [4.588, 9.999, 18.189], [7.932, 7.823, 16.76], [10.058, 6.966, 15.733], [2.627, 2.944, 13.912], [8.184, 0.052, 14.989]]}, "structure_after_r2SCAN": {"cell_angstrom": [10.5, 10.5, 29.0], "elements": "O O Si O O O O Si Si O O Si O O O Si O O Si Si Si O O Si O O O Si O O Si Si O O O O O Si Si O O O Si Si O O Si O O Si O O O O O O O O O Si O Si Si O O O O Si Si O O Si O Hf O Hf O Hf Hf O O Hf Hf O O O O Hf O O O O O O O Hf O Hf O Hf O Hf O O Hf O O Hf O O O Hf O Hf O O O O O Hf O O O Hf O O O O Hf Hf O Hf Hf Hf O O O Hf O O O O O Hf O O O O Lu O Y O O Y Y O O Y Lu O O O Lu Lu", "tags": "01110100010100111001001000001100110001001010111011101010000110101111011111221112112122221122211211111212211122222222111112111212122112122221122211111111111111111111", "positions_angstrom": [[2.293, 9.936, 7.143], [7.277, 0.379, 10.347], [5.317, 6.227, 12.293], [2.718, 5.502, 10.61], [10.026, 10.475, 7.349], [8.648, 1.896, 17.622], [7.614, 9.796, 6.04], [3.198, 8.731, 6.549], [0.568, 2.601, 8.616], [3.555, 1.41, 12.588], [9.346, 1.275, 5.252], [4.412, 1.761, 11.305], [1.461, 1.271, 8.624], [9.196, 4.045, 5.383], [3.752, 6.612, 12.674], [6.806, 5.976, 9.684], [6.224, 7.453, 12.713], [6.15, 9.936, 8.195], [1.002, 10.329, 8.043], [0.384, 4.545, 12.317], [3.392, 6.002, 7.425], [3.493, 7.612, 7.702], [7.847, 5.718, 14.565], [0.441, 7.893, 5.749], [5.853, 1.203, 6.234], [0.282, 7.858, 7.39], [1.754, 5.787, 7.492], [6.083, 5.442, 6.691], [7.626, 4.507, 9.739], [4.661, 0.516, 10.265], [0.398, 6.431, 8.201], [9.341, 2.633, 6.172], [8.278, 2.669, 11.639], [3.885, 3.073, 10.498], [2.081, 8.043, 5.477], [0.166, 2.857, 7.074], [4.703, 9.292, 6.067], [3.03, 4.207, 9.706], [6.062, 10.117, 6.579], [10.09, 9.16, 5.168], [6.212, 3.6, 15.549], [6.029, 2.026, 8.694], [2.403, 6.541, 11.795], [9.2, 10.286, 5.943], [0.914, 9.436, 9.38], [1.566, 3.706, 9.227], [0.607, 8.305, 10.476], [9.614, 5.577, 7.605], [9.924, 8.672, 11.445], [7.365, 1.294, 11.702], [9.686, 2.678, 9.481], [6.267, 6.156, 8.134], [5.509, 4.916, 13.301], [4.55, 5.86, 6.224], [5.546, 5.751, 10.742], [10.116, 6.56, 5.237], [7.469, 5.895, 5.918], [5.995, 3.833, 6.695], [8.076, 2.392, 7.152], [5.989, 0.544, 9.338], [9.938, 4.09, 13.608], [9.087, 5.544, 6.028], [8.824, 3.673, 10.407], [3.85, 4.76, 8.395], [1.137, 5.946, 12.681], [2.006, 8.006, 11.284], [7.646, 7.217, 10.195], [10.095, 2.864, 14.684], [6.465, 2.39, 7.177], [1.466, 3.41, 12.177], [0.363, 6.83, 9.731], [8.676, 6.998, 15.033], [6.627, 4.415, 19.68], [8.496, 0.511, 19.228], [4.96, 0.251, 21.378], [8.452, 1.512, 22.957], [10.401, 9.982, 15.647], [1.439, 5.829, 19.293], [3.2, 3.032, 18.086], [6.698, 2.664, 23.386], [6.466, 10.212, 15.64], [4.695, 0.399, 16.029], [10.198, 4.098, 21.855], [1.543, 9.698, 17.71], [4.959, 5.5, 21.373], [10.205, 0.222, 23.331], [1.449, 0.256, 21.374], [4.954, 6.76, 22.954], [3.166, 9.604, 15.818], [10.274, 4.376, 19.747], [10.208, 7.913, 23.384], [8.455, 8.228, 21.571], [4.957, 8.227, 21.566], [6.65, 9.623, 19.703], [4.778, 7.107, 17.238], [4.953, 1.512, 22.957], [1.429, 1.805, 17.553], [3.217, 8.378, 17.904], [8.668, 2.143, 14.686], [4.993, 5.762, 19.177], [0.86, 1.87, 14.496], [1.45, 1.513, 22.956], [8.529, 8.302, 14.077], [1.449, 2.98, 21.564], [1.451, 6.763, 22.951], [3.19, 1.637, 19.497], [10.254, 9.636, 19.707], [10.146, 3.123, 18.075], [6.709, 0.222, 23.329], [4.952, 2.974, 21.562], [3.202, 5.471, 23.316], [10.205, 9.35, 21.858], [8.448, 5.506, 21.374], [3.201, 4.093, 21.852], [8.45, 2.979, 21.566], [1.444, 5.504, 21.371], [5.933, 2.037, 11.962], [3.198, 4.326, 19.704], [6.764, 6.849, 19.06], [1.583, 0.427, 15.942], [3.218, 6.897, 19.378], [3.202, 7.91, 23.382], [4.715, 4.456, 17.633], [5.061, 0.539, 19.36], [1.715, 6.983, 17.272], [6.703, 5.471, 23.33], [6.732, 1.626, 19.375], [6.702, 7.912, 23.388], [1.209, 5.47, 15.975], [6.708, 9.346, 21.86], [8.46, 0.255, 21.376], [1.388, 0.433, 19.337], [8.42, 5.725, 19.302], [6.701, 4.097, 21.857], [10.268, 1.685, 19.54], [10.2, 2.664, 23.384], [3.202, 0.221, 23.324], [8.454, 6.76, 22.958], [3.201, 2.662, 23.382], [2.843, 4.793, 15.107], [8.479, 9.763, 17.693], [1.454, 8.23, 21.56], [10.199, 5.472, 23.326], [3.205, 9.346, 21.857], [3.169, 9.542, 19.7], [8.583, 4.507, 17.787], [9.779, 4.734, 11.162], [10.477, 3.74, 16.018], [7.905, 8.499, 11.874], [3.263, 1.75, 15.519], [6.787, 3.132, 17.686], [1.53, 4.446, 17.78], [4.855, 1.788, 17.578], [6.674, 8.538, 17.625], [10.172, 8.427, 17.378], [10.148, 6.818, 19.0], [7.809, 0.212, 12.791], [4.996, 5.386, 15.499], [7.361, 3.869, 13.802], [4.802, 9.769, 17.755], [8.212, 7.418, 16.554], [10.283, 6.703, 15.361], [2.721, 2.875, 13.74], [8.425, -0.124, 14.842]]}, "run_times": ["melt and quench of 2 cells with the learned potential PET-MAD, 64 runs (164 atoms): 2,047 to 5,212 s each on 4 vCPUs (AMD EPYC, Intel Xeon).", "r²SCAN relaxation, 128 runs (164 atoms): 135 to 1,045 s each on 16 vCPUs (AMD EPYC, Intel Xeon).", "HSE06 single point, 4 runs (164 atoms): 810 to 1,024 s each on 16 vCPUs (Intel Xeon)."]}